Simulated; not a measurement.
{"formula": "AgGaS2", "space_group": "I-42d", "property": "the electronic and static permittivities, Born charges and optical vibrations at Γ", "method": {"name": "the dielectric response, starting from the crystal as relaxed in r²SCAN", "program": "our DFT code", "run_in": "r²SCAN", "as_run": ["Our DFT code calculated the response to a field and the vibrations at Γ by perturbation theory in r²SCAN, for the relaxed crystal. The k-mesh may be coarse for the vibrations. It wasn't refined further, since a small error in their forces would change the static permittivity by under 4%."], "by_quantity": ["birefringence: r²SCAN, of the electrons alone, at long wavelengths; in size", "refractive index: r²SCAN, of the electrons alone, at long wavelengths"], "in_general": "Perturbation theory gives the electronic permittivity and, except in most magnets, the Born charges. Where it can't take the ground state's functional, another stands in. Harmonic vibrations give the ions' part. Against measurements, r²SCAN's electronic permittivity was typically 5% off (HSE06's 2%), at worst 31% high or 66% low, and the top frequency 3%. Across 120 crystals, r²SCAN's static permittivity was typically 4% off below 20, and 21% above. Our DFT code gives the electrons' response and force constants. A repeat uses VASP. Our own scripts take slopes where runs give only forces or Berry phases, impose symmetry and sum rules, find the modes, and apply Gonze and Lee's formulas."}, "notes": ["Our DFT code calculated the response to a field and the vibrations at Γ by perturbation theory in r²SCAN, for the relaxed crystal. The k-mesh may be coarse for the vibrations. It wasn't refined further, since a small error in their forces would change the static permittivity by under 4%."], "structure": {"cell": {"a": 5.758, "c": 10.384}, "sites": [["Ag", "4a", 0, 0, 0], ["Ga", "4b", 0, 0, 0.5], ["S", "8d", 0.2894, 0.25, 0.125]], "relaxed_in": "r²SCAN", "starting_structure": "a measured one from the Crystallography Open Database"}, "values": {"electronic_permittivity": 6.25, "static_permittivity": 9.0, "refractive_index": 2.499, "birefringence": 0.061, "lowest_optical_vibration_at_Γ_in_cm⁻¹": 35, "highest_vibration_at_Γ_without_the_longitudinal_shift_in_cm⁻¹": 359, "highest_vibration_at_Γ_with_the_longitudinal_shift_in_cm⁻¹": 390}, "notes_on_the_results": {"notes": ["Electronic permittivity ε∞, with the ions held: 6.35 in the plane of a and b and 6.04 along c, with a mean of 6.25. Well below the gap and above the vibrations, the mean gives a refractive index of 2.499, and the birefringence is 0.061, with the lower index for a field along c.", "Born charges in e, as means over directions: Ag +1.06, Ga +2.77, S −1.92 (principal values −2.78, −1.69 and −1.27).", "Static permittivity, with the ions free and the cell held: 9.01 in the plane of a and b and 9.08 along c, with a mean of 9.04. Of the 2.79 that the ions add to the mean, 0.95 comes from the vibration at 314 cm⁻¹ (kinetic energy 60% S and 40% Ga), 0.67 from that at 205 cm⁻¹ (80% S and 13% Ga) and 0.35 from that at 356 cm⁻¹ (82% S and 18% Ga). The lowest vibration that adds 0.1 or more is at 97 cm⁻¹ (43% Ga, 43% Ag and 14% S), and adds 0.10. The polar vibrations' mean frequency, weighted by what each adds and taken over inverse squares, is 226 cm⁻¹. That leaves out those under 97 cm⁻¹, which together add only 0.02.", "Optical vibrations at Γ, without the longitudinal shift, in cm⁻¹: 35* (×2), 56, 64*, 97* (×2), 157* (×2), 189, 205*, 218* (×2), 242, 289, 314* (×2), 327, 356*, 358, 359* (×2). Those marked * are infrared-active. The lowest one's kinetic energy is 82% Ag and 13% S, and the highest one's 83% S and 17% Ga. With the field that a long polar wave brings, the highest frequency in any direction is 390 cm⁻¹, and that vibration's kinetic energy is 76% S and 24% Ga."]}, "run_times": {"this_calculation": ["Our DFT code, r²SCAN DFPT Γ-point phonons, permittivity and Born charges with their ground state (8 atoms, 5×5×5 k-mesh, 6×6×6 k-mesh for the field's response in a reduced basis, 10×10×10 k-mesh for the sum of the electric susceptibility): 2.2 min on 16 vCPUs (Intel Xeon)."]}}